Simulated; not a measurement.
{"fragment": "MoI4", "formula": "MoI4", "covered_by": "Si*, 12 in the cell, or 8.9 a nm²", "face": "Mo₃Si(110)", "about": "Part of a network of reactions for the thermal atomic layer deposition of Mo3Si on itself. The slab was cut from the crystal at rev-vdW-DF2's lattice (a = 4.891 Å), and is 6.7 Å thick, with its lowest 44% of atoms held and Si outermost. In rev-vdW-DF2 it had the lowest surface energy of 15 endings of 5 low-index faces that aren't polar, each in its smallest cell, at chemical potentials midway between those of the film's equilibria with its two neighbouring solids. In rev-vdW-DF2's tests of this slab with Cl, CO and an adatom, a finer k-mesh than the energies' moved an energy of adsorption by up to 0.008 eV (0.5%), a wider cell (where the site was the same) by 0.005 eV (0.3%), and more held layers by 0.05 eV (3.1%), where the percentages are of those energies' mean size.", "method": "Plane-wave PAW DFT in our DFT code. rev-vdW-DF2 made the structures and vibrations, from starts that learned potentials proposed, and r²SCAN+rVV10, optB88-vdW and RPBE are single points on those structures. optB88-vdW is close kin to rev-vdW-DF2, so their agreement shows little. RPBE has no dispersion, so it binds large fragments too weakly, to the slab and to each other. A star marks what is adsorbed. Energies are electronic, with no zero-point energy unless they say so. PET-MAD ran with D3 dispersion. The slab is Mo48Si24, with its lowest 32 atoms held, in a cell of 1.35 nm² by 25 Å, with a dipole correction. Its k-mesh is 2×2 shifted for structures and 3×3 shifted for energies, which are extrapolated from a Gaussian smearing of 0.2 eV. Each energy had a search for lower electronic states. rev-vdW-DF2's also tested for a magnet, and the other methods have spin only where it found one. In a bond or a structure the slab's atoms are marked (s) and the layer's (l), and z is from the slab's highest atom under the layer alone. Atoms count as bonded within 1.22 times the sum of their covalent radii plus 0.1 Å, and hollows of different stacking aren't told apart. Wavenumbers are with the slab held still, so by the reduced mass the stretch of a bond to one of its atoms is too low, by up to about half where that atom is much the lighter. The layer is held still too, so the stretch of a heavy atom's bond to one of its light atoms can be several times too low. The layer serves as the surface. Its atoms stay near their places in the lowest arrangement found in which all touch the slab, and none of the slab's moves by over about 1.8 Å. Each energy is taken against that layer alone. Whatever the equation names is added to the whole layer. Whether such a layer would form, or last at a process's temperature, isn't tested here.", "the_layer_alone_in_rev-vdW-DF2": {"copies_by_their_bonds": {"Si to 3 Mo and 2 Si": 6, "Si to 2 Mo and 2 Si": 4, "Si to 3 Mo and 1 Si": 2}, "contacts_of_bonding_length_between_copies": {"Si–Si": 9}}, "known_errors": ["Against 9 binding energies of H, O and small molecules on Ru, Rh and Ir, derived from measurements, the mean absolute error was 0.33 eV (29% of the mean size) in rev-vdW-DF2, 0.49 (43%) in r²SCAN+rVV10, 0.33 (29%) in optB88-vdW and 0.29 (25%) in RPBE. In rev-vdW-DF2, all of them were too strong. RPBE's error is mostly that of NH₃ and two alkanes, which it binds too weakly or not at all. In rev-vdW-DF2, 7 differences between them of over 0.2 eV (0.61 on average) were 25% off, and 100% had the right sign. So rev-vdW-DF2 missed our pass mark (0.2 eV and 25%, with differences under 50% off and 85% right in sign). Trends between faces are barely tested. No measured case had a halogen, a precursor or a large ligand, or was on Mo or a compound.", "In all 26 whole reactions that were checked against tabulated enthalpies (of metal halides, carbonyls and RuO₄), all four methods put the way from the gaseous precursor to the film too far uphill, by a mean 1.6 to 1.9 eV a molecule (47% to 57% of the mean size). Their spread doesn't show this error, and how it's shared among the steps is unknown.", "That check is of clean faces. Among spectators only two values were checked, water's binding among O on Ru and CO's barrier to burning among O on Rh (with 0.44 of a layer, against the measured 0.5), and the mean absolute error was 0.18 eV (20% of the mean size) in rev-vdW-DF2, 0.33 (37%) in r²SCAN+rVV10, 0.18 (21%) in optB88-vdW and 0.27 (30%) in RPBE. These are too few for a pass.", "A lower arrangement may exist. A fragment that is no step's reactant has seldom had such a start.", "Of 161 random states and tops on covered faces, a search twice as long from another seed found one lower by over 0.1 eV for 29 (18%), by 1.12 eV at most, and only a higher one for 25. It found one for 1 of the 2 that had none.", "In 14 random cases with no spin in the narrower cells, VASP's r²SCAN+rVV10 gave the saddles' heights over their two ends within 0.008 eV of this program's on average (1.0% of their mean size), and 0.04 eV at worst."], "search": "The learned potential PET-MAD relaxed 112 starts, and then 96 changes to the lowest. The starts brought the free molecule down onto the layer, and as that could bond its centre to the surface, 72 more were docked. Another learned potential relaxed the lowest again, with more starts. DFT relaxed 5 of the proposed structures.", "reaction": "MoI4(g) → MoI4*", "its_energy_eV": {"covered": {"rev-vdW-DF2": -2.86, "r²SCAN+rVV10": -2.71, "optB88-vdW": -2.7, "RPBE": -0.81, "range": "2.05 eV, 90% of their mean size (0.16 eV without RPBE)", "signs": "agree"}, "clean": {"rev-vdW-DF2": -4.06, "r²SCAN+rVV10": -3.8, "optB88-vdW": -3.94, "RPBE": -2.04}}, "rise_from_the_clean_face_eV": {"rev-vdW-DF2": 1.19, "r²SCAN+rVV10": 1.1, "optB88-vdW": 1.24, "RPBE": 1.24, "range": "0.14 eV, 12% of their mean size (0.14 eV without RPBE)", "signs": "agree"}, "in_rev-vdW-DF2": {"bonded": "Mo to 1 Mo and 4 Si; I to 1 Si (×2); I to 1 Mo and 1 Si", "bonded_on_the_clean_face": "Mo to 1 Mo and 1 Si; I to 1 Si (×2); I to 1 Mo (×2)", "bonds_to_the_slab_Å": {"Mo1–Si(s)": [2.48], "Mo1–Si(l)": [2.57, 2.57, 2.71], "Mo1–Mo(s)": [3.33], "I2–Si(l)": [2.7], "I3–Si(l)": [2.75], "I4–Mo(s)": [2.93], "I4–Si(l)": [3.11]}, "own_bonds_Å": {"Mo1–I2": 2.85, "Mo1–I3": 3.0, "Mo1–I4": 2.75, "Mo1–I5": 2.81}, "bader_charge_e": -0.58, "bader_charges_e": {"Mo1": 0.64, "I2": -0.25, "I3": -0.34, "I4": -0.25, "I5": -0.39}, "work_function_eV": {"the_layer_alone": 4.97, "with_it": 5.16}, "wavenumbers_cm-1": "28 32 36 45 53 71 77 90 91 103 103 114 170 203 223", "structure_Å": "Mo1 0.00 0.00 2.25; I2 1.30 -2.33 3.25; I3 2.03 1.31 4.03; I4 -1.00 2.56 2.41; I5 -1.86 -0.77 4.21; Mo(s) -0.82 1.81 -0.42; Si(s) 0.80 -0.25 -0.08; Si(l) -2.19 0.11 0.91; Si(l) -0.82 -1.94 0.79; Si(l) 2.56 0.45 1.48; Si(l) 2.34 -2.92 0.82"}, "doubts": ["Some of these results are doubtful; see the notes after them."], "notes_on_the_results": {"doubts": ["On PET-MAD 28 of 64 starts of MoI4* on the clean face broke up, so it may split as it lands. Its state is only the lowest that stayed whole."]}, "run_times": ["a search for a fragment's layers with the learned potential PET-MAD (104 atoms): 2,033 s on 16 vCPUs (AMD EPYC).", "anneals by molecular dynamics, and relaxations with a learned potential, and not DFT (84 atoms): 94 s on one shared H100.", "relaxations with a learned potential, and not DFT, 2 runs (84 to 89 atoms): 1 to 25 s each on one shared H100.", "rev-vdW-DF2 relaxation of a slab in our DFT code, 10 runs (84 to 89 atoms): 54 to 396 s each on 16 vCPUs (AMD EPYC, Intel Xeon).", "rev-vdW-DF2 single point on a slab in our DFT code, with a search for lower electronic states, 5 runs (84 to 89 atoms): 22 to 974 s each on 16 vCPUs (AMD EPYC, Intel Xeon).", "a search for a fragment's poses with the learned potential PET-MAD (89 atoms): 1,548 s on 16 vCPUs (Intel Xeon).", "r²SCAN+rVV10 single point on a slab in our DFT code, with a search for lower electronic states, 2 runs (84 to 89 atoms): 221 to 233 s each on 16 vCPUs (Intel Xeon).", "optB88-vdW single point on a slab in our DFT code, with a search for lower electronic states, 2 runs (84 to 89 atoms): 63 to 70 s each on 16 vCPUs (AMD EPYC, Intel Xeon).", "RPBE single point on a slab in our DFT code, with a search for lower electronic states, 2 runs (84 to 89 atoms): 61 to 62 s each on 16 vCPUs (Intel Xeon).", "rev-vdW-DF2 force constants of an adsorbate by finite differences in our DFT code (89 atoms): 438 s on 16 vCPUs (AMD EPYC)."]}